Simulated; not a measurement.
{"formula": "BaZrO3", "space_group": "R-3c", "property": "electronic permittivity and Born charges", "method": {"name": "HSE06 perturbation theory, with the ions held, on the structure from r²SCAN", "program": "dft", "known_error": "In our tests of HSE06 on 19 crystals without moments, the electronic permittivity was typically 2% from the measured one, and at worst 35% too low."}, "notes": ["The indices and the reflectance, at normal incidence, hold well below the gap and above the vibrations, and the polarisability is by Clausius and Mossotti's relation. A single permittivity is a mean over directions, and the single index and the reflectance follow from the mean electronic permittivity. The principal indices are listed lowest first, and the birefringence is their spread.", "Tensors have x along a and y in the plane of a and b, and a Born tensor is that of the atom at its site's listed position, with a row for each direction of the field.", "The structure's stability wasn't tested in HSE06.", "The remaining notes are on the crystal's structure and ground state.", "The gap in r²SCAN is typically 20 to 30% too narrow, by our tests."], "structure": {"cell": {"a": 5.947, "c": 14.564}, "sites": [["Ba", "6a", 0, 0, 0.25], ["Zr", "6b", 0, 0, 0], ["O", "18e", 0.4921, 0, 0.25]], "relaxed_in": "r²SCAN", "starting_structure": "a calculated one from the Open Quantum Materials Database"}, "values": {"electronic_permittivity": 4.24, "refractive_index": 2.06, "principal_refractive_indices": [2.059, 2.059, 2.059], "birefringence": 0.001, "reflectance_below_the_gap": 0.12, "electronic_polarisability_Å3_per_formula_unit": 9.22, "electronic_permittivity_tensor": [[4.24, 0, 0], [0, 4.24, 0], [0, 0, 4.24]], "born_charges_e": [{"site": "Ba", "mean": 2.73, "tensor": [[2.73, 0, 0], [0, 2.73, 0], [0, 0, 2.72]]}, {"site": "Zr", "mean": 5.9, "tensor": [[5.9, -0.03, 0], [0.03, 5.9, 0], [0, 0, 5.89]]}, {"site": "O", "mean": -2.87, "tensor": [[-1.98, 0, 0], [0, -3.77, -1.26], [0, -1.27, -2.87]]}]}, "measured": ["Measured on BaZrO3 (Pm-3m): electronic permittivity 4."], "ground_state": {"method": "r²SCAN", "program": "dft", "energy_above_hull_meV_per_atom": 0, "magnetic_order": "none"}, "notes_on_the_results": {"notes": ["The remaining notes are on the crystal's structure and ground state.", "The crystal's structure is within 0.1 Å of space group Pm-3m."]}, "run_times": {"this_property": ["HSE06 single point (10 atoms, 16 k-points): 11 s on 16 vCPUs (Intel Xeon).", "HSE06 DFPT permittivity and Born charges with their ground state (10 atoms, 16 k-points, 32-point k-mesh for the field's response in a reduced basis, 256-point k-mesh for the sum of the electric susceptibility, 2×2×2 k-mesh for the exact exchange in that response): 5.9 min on 16 vCPUs (Intel Xeon).", "Together these used 97 vCPU-minutes."]}}